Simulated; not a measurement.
{"formula": "RbSn4S8", "space_group": "C2/m", "property": "lattice thermal conductivity", "of": {"temperature_K": 600}, "method": {"name": "the phonons' Boltzmann equation with three-phonon, four-phonon and isotope scattering but none by electrons, and wave-like tunnelling between branches, on forces from r²SCAN+rVV10", "program": "The DFT code, phono3py 4.13 and FourPhonon 1.3, with our own scripts for the force constants", "known_error": "In our test on six metals, against the lattice's part in published calculations that have the electrons' scattering, three came within 15% and three were about 2 to 4 times too high, and four carbides and nitrides that we checked for their high values were 4 to 9 times too high."}, "notes": ["The crystal is taken as perfectly ordered, and any mixing of its elements on one kind of site, as in a solid solution, would usually lower the conductivity, and greatly if their masses differ widely.", "The conductivity is a mean over directions, for the perfect lattice as it is at 0 K, whether or not that survives to this temperature.", "The force constants were fitted to the forces in 108 randomly displaced supercells, without the long-range forces of Born charges, which need a gap.", "The strongest bonds set the cubic forces' share, which says little of a loosely held atom.", "The carriers' medians are weighted by the heat that each mode carries, and that of the free path needn't be the product of the other two. These medians follow whichever modes still carry the heat, so more scattering can raise them.", "The carriers' speed along a direction is only its part that way, and the figures that name no direction are of the mean.", "Branches are counted from the lowest at each wavevector.", "The phonons' mesh has 630 wavevectors, and a listed mode's share of the heat is that of all its equivalent wavevectors together. The modes nearest Γ also stand for the longer waves that the mesh misses, so their shares, and those of the lowest frequencies, depend on the mesh.", "Tunnelling between branches is in the conductivity, and is left out of the shares of the heat and of the medians.", "An element's sites are numbered in the order in which the structure lists them.", "The heat capacity and the diffusivity too are the vibrations' alone.", "The supercells' electrons are smeared by 0.2 eV, which weakens any anomaly that comes from the Fermi surface.", "Wavevectors q are in the reciprocal axes of the conventional cell.", "The values leave out spin–orbit coupling."], "caution": "Some of these results are doubtful; see the notes after them.", "structure": {"cell": {"a": 12.807, "b": 7.386, "c": 10.338, "beta": 127.7}, "sites": [["Rb", "2a", 0, 0, 0], ["Sn", "4h", 0, 0.2526, 0.5], ["Sn", "4i", 0.2538, 0, 0.506], ["S", "4i", -0.0032, 0, 0.3235], ["S", "4i", 0.4923, 0, 0.3168], ["S", "8j", 0.2443, 0.2481, 0.3195]], "relaxed_in": "r²SCAN+rVV10", "starting_structure": "a calculated one from the Alexandria database"}, "values": {"conductivity_W_per_m_K": 1.2, "conductivity_by_axis_W_per_m_K": {"a": 1.6, "b": 1.6, "c": 0.74}, "principal_conductivities_W_per_m_K": [0.21, 1.6, 1.6], "isotopically_pure_conductivity_W_per_m_K": 1.2, "conductivity_in_100_nm_grains_W_per_m_K": 1.0, "conductivity_by_axis_within_one_100_nm_grain_W_per_m_K": {"a": 1.4, "b": 1.5, "c": 0.65}, "frequency_below_which_heat_is_carried_in_100_nm_grains_cm-1": {"50%": 60, "90%": 148}, "percent_of_heat_by_the_lowest_three_branches_in_100_nm_grains": 38, "lattice_thermal_diffusivity_mm2_per_s": 0.85, "isochoric_heat_capacity_MJ_per_m3_K": 1.37, "heat_carriers": {"median_free_path_nm": 7.1, "median_speed_km_per_s": 2.4, "median_lifetime_ps": 2.6, "percent_of_heat_capacity_that_carries_half_the_heat": 1.8}, "heat_carriers_along_the_best_direction": {"median_speed_km_per_s": 2.1, "median_lifetime_ps": 2.2, "percent_of_heat_capacity_that_carries_half_the_heat": 1.3}, "heat_carriers_along_the_worst_direction": {"median_speed_km_per_s": 1.1, "median_lifetime_ps": 7.7, "percent_of_heat_capacity_that_carries_half_the_heat": 0.17}, "frequency_below_which_heat_is_carried_cm-1": {"50%": 58, "90%": 141}, "percent_of_heat_by_frequency_cm-1": {"0 to 20": 14, "20 to 40": 29, "40 to 60": 13, "60 to 80": 8, "80 to 100": 7, "100 to 120": 12, "120 to 140": 7, "140 to 160": 5, "160 to 180": 1, "over 180": 5}, "percent_of_heat_by_branch": {"1": 10, "2": 17, "3": 17, "4": 3, "5": 10, "6": 2, "7 to 39": 40}, "modes_that_carry_the_most_heat": [{"branch": 3, "at": "q = (1/5, 0, −1/7)", "equivalent_wavevectors": 2, "frequency_cm-1": 26, "speed_km_per_s": 4.7, "lifetime_ps": 16, "percent_of_heat": 2.2}, {"branch": 3, "at": "q = (0, 1/9, 0)", "equivalent_wavevectors": 2, "frequency_cm-1": 24, "speed_km_per_s": 4.7, "lifetime_ps": 16, "percent_of_heat": 2.0}, {"branch": 3, "at": "q = (1/5, 0, 0)", "equivalent_wavevectors": 2, "frequency_cm-1": 25, "speed_km_per_s": 4.5, "lifetime_ps": 14, "percent_of_heat": 1.9}, {"branch": 3, "at": "q = (0, 1/9, 1/7)", "equivalent_wavevectors": 4, "frequency_cm-1": 25, "speed_km_per_s": 4.6, "lifetime_ps": 8.0, "percent_of_heat": 1.8}, {"branch": 2, "at": "q = (0, 1/9, 0)", "equivalent_wavevectors": 2, "frequency_cm-1": 12, "speed_km_per_s": 2.5, "lifetime_ps": 44, "percent_of_heat": 1.6}, {"branch": 2, "at": "q = (1/5, 1/9, −1/7)", "equivalent_wavevectors": 4, "frequency_cm-1": 18, "speed_km_per_s": 2.5, "lifetime_ps": 20, "percent_of_heat": 1.3}, {"branch": 2, "at": "q = (1/5, 0, −1/7)", "equivalent_wavevectors": 2, "frequency_cm-1": 12, "speed_km_per_s": 2.4, "lifetime_ps": 34, "percent_of_heat": 1.3}, {"branch": 2, "at": "q = (1/5, 1/9, 0)", "equivalent_wavevectors": 4, "frequency_cm-1": 17, "speed_km_per_s": 2.4, "lifetime_ps": 20, "percent_of_heat": 1.2}], "heat_capacity_weighted_anharmonic_linewidth_percent_of_frequency": 6.5, "cubic_forces_at_classical_thermal_displacements_percent_of_harmonic": 27, "four_phonon_percent_of_heat_carrying_phonons_scattering": 14, "tunnelling_percent_of_conductivity": 15}, "ground_state": {"method": "r²SCAN+rVV10", "program": "dft", "energy_above_hull_meV_per_atom": 24, "magnetic_order": "none"}, "notes_on_the_results": {"notes": ["The direction of the lowest principal value lies along the normal to a and b.", "In r²SCAN+rVV10 the crystal has no gap, or one of under 0.1 eV. Heat that electrons carry, which is most of a good metal's, is left out, and so is their scattering of phonons. In our test, InAs, InSb and black phosphorus, whose calculated gaps are under 0.1 eV, came within 13% of their measured conductivities. Cu, TiC and θ-TaN came within 15% of the lattice's part in published calculations that have that scattering, but W was 4 times as high. Al was about 2 to 3.5 times as high as published even without it. TiN, HfN, TaC and NbC, which were checked for their high values, were 4 to 9 times as high as published lattice parts.", "The conductivity would be 16% higher without four-phonon scattering, and 1% lower in the relaxation-time approximation.", "Our own correction for the longest sound waves, which phono3py's mesh samples poorly, gives 7% of the conductivity.", "The grains' walls are taken to scatter every phonon. The conductivity in grains includes 0.18 W/(m K) of tunnelling, which was calculated again with the walls' scattering added to the modes' widths. The values by axis within one grain include tunnelling.", "Tunnelling isn't calculated again for the mean values without four-phonon scattering and with one isotope of each element, but is held at 0.18 W/(m K).", "By the fitted force constants, the lowest optical mode at Γ is 46 cm⁻¹, moving the atoms mostly along a, with 85% of its kinetic energy on Rb and 11% on Sn; and the lowest mode of the waves that double the cell, at q = (0, 0, 1/2), is 13 cm⁻¹, moving the atoms mostly along b, with 65% of its kinetic energy on Sn (34% on Sn1 and 32% on Sn2) and 35% on S (17% on S3). Under 40 cm⁻¹ the fit can be off by tens of cm⁻¹, and can hide a weak instability. A mode can be low because its atoms are heavy, so these shares needn't show which atom is held most loosely.", "At 600 K its phonons are strongly damped. Heat then also shifts their frequencies, which is left out, and can change the value by a third or more.", "A separate calculation of its harmonic spectrum, by frozen waves, found no imaginary mode at its own wavevectors.", "The remaining notes are on the crystal's structure and ground state.", "The ground state's Fermi level lies about 0.4 eV above a gap of about 1.8 eV, with 1 electron between them for every 13 atoms."]}, "run_times": {"this_property": ["Drawing of randomly displaced supercells: 2 s on 4 vCPUs (AMD EPYC).", "r²SCAN+rVV10 single point, 112 runs: from 15 s (39 atoms, 18 k-points) to 2.0 min (65 atoms, 16 k-points) on 16 vCPUs (Intel Xeon), summing to 69 min.", "phono3py and FourPhonon, phonon Boltzmann transport with three-phonon scattering and randomly sampled four-phonon processes, after a fit of force constants to given forces (13 atoms, 630 three-phonon q-points): 6.0 min on 16 vCPUs (Intel Xeon).", "Together these used 20 vCPU-hours."]}}